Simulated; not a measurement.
{"formula": "C10H18OS4", "space_group": "P2_1", "property": "refractive index and optical absorption", "method": {"name": "r²SCAN+rVV10 by independent particles, moved to HSE06's gap, without excitons, local fields, phonons or spin–orbit coupling", "program": "dft", "known_error": "In our tests on three crystals of molecules or rare-gas atoms the refractive index was 6 to 9% too high, partly because their relaxed cells are denser than the measured ones."}, "notes": ["The onsets rest on HSE06's gap, which is too narrow in such crystals, and leave out excitons, which lower a real edge and so take back much of that error, or reverse it. In our two tests, that gap lay 0.3 and 0.4 eV above the measured edge of absorption.", "Coordinates of k are in the reciprocal axes of the conventional cell.", "The remaining notes are on the crystal's structure and ground state.", "In a crystal of molecules, the gap in r²SCAN+rVV10 was typically 35 to 45% narrower than by G₀W₀ in our tests."], "structure": {"cell": {"a": 4.779, "b": 14.931, "c": 9.213, "beta": 99.87}, "sites": [["C", "2a", 0.0094, 0, 0.0288], ["C", "2a", 0.0563, 0.6675, 0.2101], ["C", "2a", 0.1363, 0.6779, 0.058], ["C", "2a", 0.2118, 0.6113, 0.5498], ["C", "2a", 0.2194, 0.7342, 0.3175], ["C", "2a", 0.2964, 0.4754, 0.967], ["C", "2a", 0.3041, 0.3471, 0.1894], ["C", "2a", 0.3653, 0.4088, 0.4485], ["C", "2a", 0.477, 0.4069, 0.3044], ["C", "2a", 0.4887, 0.083, 0.4619], ["H", "2a", 0.0678, 0.9886, 0.9208], ["H", "2a", 0.0536, 0.5692, 0.4823], ["H", "2a", 0.0983, 0.5989, 0.2498], ["H", "2a", 0.0775, 0.3553, 0.1931], ["H", "2a", 0.1528, 0.9598, 0.1078], ["H", "2a", 0.1087, 0.7475, 0.0221], ["H", "2a", 0.1718, 0.179, 0.7972], ["H", "2a", 0.1766, 0.6058, 0.6637], ["H", "2a", 0.1476, 0.4349, 0.4289], ["H", "2a", 0.1611, 0.8026, 0.2815], ["H", "2a", 0.3585, 0.6605, 0.0577], ["H", "2a", 0.3577, 0.2778, 0.2231], ["H", "2a", 0.344, 0.4855, 0.8562], ["H", "2a", 0.3449, 0.3396, 0.4848], ["H", "2a", 0.3343, 0.1232, 0.3886], ["H", "2a", 0.449, 0.7277, 0.3223], ["H", "2a", 0.4449, 0.5158, 0.0431], ["H", "2a", 0.4429, 0.0903, 0.5734], ["O", "2a", 0.3176, 0.9492, 0.7172], ["S", "2a", 0.0895, 0.1153, 0.0847], ["S", "2a", 0.139, 0.7281, 0.5032], ["S", "2a", 0.3774, 0.358, 0.0047], ["S", "2a", 0.415, 0.9677, 0.4042]], "relaxed_in": "r²SCAN+rVV10", "starting_structure": "a measured one from the Crystallography Open Database"}, "values": {"refractive_index_at_long_wavelengths": 1.73, "electronic_permittivity": 3.01, "refractive_index_at_589_nm": 1.76, "refractive_index_at_589_nm_by_polarisation": {"along a": 1.71, "perpendicular to the ab plane": 1.76, "along b": 1.8}, "birefringence_at_long_wavelengths": 0.085, "birefringence_at_589_nm": 0.09, "abbe_number": 42, "onset_of_direct_absorption_at_1_per_μm_eV": 4.44, "onset_above_band_gap_eV": 0.15, "onset_of_direct_absorption_at_10_per_μm_eV": 6.41, "direct_absorption_at_589_nm_per_μm": 0, "efficiency_of_an_ideal_solar_cell_0.5_μm_thick_by_direct_absorption_percent": 0.0}, "ground_state": {"method": "r²SCAN+rVV10", "program": "dft", "energy_above_hull_meV_per_atom": 105, "magnetic_order": "none"}, "notes_on_the_results": {"notes": ["Every transition is moved up by 1.09 eV, which makes the least direct gap 4.44 eV, as in HSE06. The band gap in HSE06 is 4.29 eV, and without phonons nothing is absorbed between the two.", "The transition across r²SCAN+rVV10's least direct gap, at a point near k = (0.32, 0, −0.06), is weak: its Kane energy 2|p|²/m is 0.02 eV, as a mean over polarisations. No transition at that point up to 3.0 eV higher has a mean Kane energy of 1 eV.", "The polarisations' onsets lie close together: their spread, from where one reaches 1 per μm to where all do, is 0.02 eV.", "Up to 11 eV, the mean ε₂, smoothed by 0.1 eV, has peaks of 0.22 at 4.8 eV and 3.8 at 8.4 eV."]}, "run_times": {"this_property": ["HSE06 single point with band energies (66 atoms, 8 k-points, bands at 6 k-points): 24 s on 32 vCPUs (AMD EPYC).", "r²SCAN+rVV10 single point with independent-particle optics (66 atoms, 36 k-points, 18-point k-mesh for the optics, 246 bands, k·p interpolation between the k-points): 60 s on 16 vCPUs (AMD EPYC).", "r²SCAN+rVV10 single point with independent-particle optics (66 atoms, 36 k-points, 1 k-point for the optics, 92 empty bands): 46 s on 16 vCPUs (AMD EPYC).", "Together these used 41 vCPU-minutes."]}}